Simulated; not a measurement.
{"formula": "Ba2Sr5", "space_group": "C2/c", "property": "relaxed structure and formation energy", "method": {"name": "r²SCAN", "program": "dft", "known_error": "On alloys and other crystals with few anions or none in our tests, it missed measured formation enthalpies by 0.05 eV per atom and volumes by 1.5% on average. Its competing phases and elements may have used any of our builds. Put on one zero, their energies agreed within 0.13 meV per atom in nine of ten, but about one magnetic run in fifty ended in another state."}, "notes": ["A learned potential took the relaxation's first steps, and DFT finished it. No distortion of lower symmetry was looked for, except any that an order of spins or orbitals brings, so the crystal may be unstable against one.", "The hull is built from a list of measured and predicted phases of these elements, in the same method. Most of those were relaxed by a learned potential and then loosely by DFT, which in a few left the potential's cell as it was.", "The states at the Fermi level are averaged over about 0.1 eV.", "A label such as Sr1 counts that element's sites, in the structure's order.", "The formation energy is relative to bcc Ba and fcc Sr (ferromagnetic in r²SCAN, unlike the real metal; the moments lower that metal by about 8 meV per Sr atom)."], "caution": "Some of these results are doubtful; see the notes after them.", "structure": {"cell": {"a": 19.395, "b": 7.586, "c": 11.285, "beta": 93.78}, "sites": [["Ba", "8f", 0.0726, 0.1682, 0.1052], ["Sr", "4e", 0, 0.6631, 0.25], ["Sr", "8f", 0.1459, 0.3351, 0.4638], ["Sr", "8f", 0.2139, 0.1698, 0.8195]], "relaxed_in": "r²SCAN", "before_relaxation": {"source": "a calculated one from the Alexandria database", "space_group": "C2/c", "cell": {"a": 19.178, "b": 7.472, "c": 11.181, "beta": 92.9}, "sites": [["Ba", "8f", 0.0725, 0.168, 0.1067], ["Sr", "4e", 0, 0.6669, 0.25], ["Sr", "8f", 0.1454, 0.334, 0.4642], ["Sr", "8f", 0.2139, 0.1681, 0.8208]]}}, "values": {"formation_energy_eV_per_atom": -0.046, "energy_above_hull_meV_per_atom": 0, "cohesive_energy_eV_per_atom": 1.91, "band_gap_eV": 0.0, "states_at_fermi_level_per_eV_per_atom": 0.44, "unenhanced_sommerfeld_coefficient_mJ_per_K2_per_mol_of_atoms": 1.04, "density_g_per_cm3": 2.86, "volume_Å3_per_atom": 59.17, "magnetic_order": "ferromagnetic", "kind_of_order_is_decided_in_this_method": false, "net_moment_μB_per_formula_unit": 0.22, "dimensions_of_bonding": 3, "is_polar": false, "nearest_neighbours_Å": {"Sr–Sr": 4.27, "Ba–Sr": 4.35}, "neighbours": {"Ba": "10 Sr at 4.35 to 4.44 Å and 2 Ba at 4.38 and 4.45 Å [anticuboctahedron]", "Sr1": "6 Ba (2 at 4.35, 2 at 4.36 and 2 at 4.43 Å) and 6 Sr (2 at 4.36, 2 at 4.37 and 2 at 4.43 Å) [anticuboctahedron]", "Sr2": "8 Sr at 4.27 to 4.43 Å and 4 Ba at 4.37 to 4.44 Å [anticuboctahedron]", "Sr3": "9 Sr at 4.33 to 4.40 Å and 3 Ba (1 at 4.35 and 2 at 4.37 Å) [anticuboctahedron]"}, "lowest_mixture_of_other_formulas": [{"formula": "BaSr17", "space_group": "C2/m", "share_of_atoms": 0.716, "formation_energy_eV_per_atom": -0.006, "structure_is_by_analogy": true}, {"formula": "Ba13Sr2", "space_group": "P-1", "share_of_atoms": 0.284, "formation_energy_eV_per_atom": -0.022, "structure_is_from": "Alexandria"}], "energy_above_that_mixture_meV_per_atom": -36}, "notes_on_the_results": {"notes": ["Another structure of this formula, one from Alexandria in space group C2/m, lies 65 meV per atom above the crystal.", "The magnetic order is undecided, since no order with opposed spins was tried. DFT often gives a metal weak moments that the real one lacks, so this one's may not be real."]}, "run_times": {"relaxation_and_ground_state": ["The learned potential PET-MAD, first guess at the structure, which DFT may not use (14 atoms): 13 s on 4 vCPUs (Intel Xeon).", "r²SCAN single point (14 atoms, 15 k-points, spin-polarised): 57 s on 4 vCPUs (AMD EPYC).", "r²SCAN single point, 3 runs (14 atoms, 50 k-points, light settings): from 9 s to 25 s (spin-polarised) on 16 vCPUs (AMD EPYC), summing to 57 s.", "r²SCAN relaxation, 4 runs (14 atoms): from 21 s (120 k-points, 2 steps) to 53 s (50 k-points, spin-polarised, 5 steps) on 16 vCPUs (AMD EPYC), summing to 2.6 min.", "r²SCAN single point with band energies, 3 runs (14 atoms, 120 k-points, spin-polarised): from 91 s (bands at 102 k-points) to 2.2 min (bands at 70 k-points) on 16 vCPUs (AMD EPYC), summing to 5.5 min.", "Together these used 2.5 vCPU-hours."]}}